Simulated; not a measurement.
{"formula": "La8Ir4Pd", "space_group": "C2/m", "property": "magnetic ground state among collinear orders", "method": {"name": "r²SCAN", "program": "dft", "known_error": "On metals with no moment on V to Ni or in an f shell in our tests, it told rightly whether a magnet has a net moment or is an antiferromagnet in 4 of 7, gave moments to 7 of 18 that have no magnetic order, and made weak magnets' moments several times too large. Its competing phases and elements may have used any of our builds. Put on one zero, their energies agreed within 0.13 meV per atom in nine of ten, but about one magnetic run in fifty ended in another state."}, "notes": ["The values with spin–orbit coupling rest on a further run, with no atom moved and the spins started along c. All the others leave it out.", "The polarisation is averaged over about 0.1 eV."], "caution": "Some of these results are doubtful; see the notes after them.", "values": {"magnetic_order": "ferromagnetic", "kind_of_order_is_decided_in_this_method": false, "net_moment_μB_per_formula_unit": 0.77, "magnetisation_T": 0.022, "spin_polarisation_at_fermi_level_percent": 6, "with_spin_orbit": {"net_spin_moment_μB_per_formula_unit": 0.24}, "without_it_on_the_same_k_points": {"net_spin_moment_μB_per_formula_unit": 1.04}, "list_of_orders": [{"order": "parallel spins", "energy_meV_per_magnetic_atom": 0}, {"order": "no moments", "energy_meV_per_magnetic_atom": 2.5}]}, "structure": {"cell": {"a": 17.999, "b": 4.269, "c": 13.124, "beta": 125.79}, "sites": [["La", "4i", 0.0617, 0, 0.6794], ["La", "4i", 0.1795, 0, 0.0375], ["La", "4i", 0.3025, 0, 0.4353], ["La", "4i", 0.4484, 0, 0.802], ["Ir", "4i", 0.1232, 0, 0.3899], ["Ir", "4i", 0.3704, 0, 0.1444], ["Pd", "2a", 0, 0, 0]], "relaxed_in": "r²SCAN", "starting_structure": "a calculated one from the Alexandria database"}, "ground_state": {"method": "r²SCAN", "program": "dft", "energy_above_hull_meV_per_atom": 13}, "notes_on_the_results": {"notes": ["By their coarse meshes of k-points, the list's energies can be several meV off.", "The magnetic order is undecided, since the lowest states are too close to rank with confidence. One of them has no moments, and the values are for another. The moment lies between the atoms. DFT often gives a metal weak moments that the real one lacks, so this one's may not be real.", "No state is clearly lower than this one, of those found from eight collinear starts. The list's distances and energies, per magnetic atom, are from rougher runs with fewer k-points, on the structure relaxed from parallel spins. With the full k-points, and relaxed only where that promised a gain, the best other state lies 1.5 meV per magnetic atom higher. Most of the moment lies outside the spheres of the atoms that count as magnetic, so these energies aren't couplings between those atoms' spins. One rougher run, whose opposed spins are slight within the atomic spheres, ended 1.5 meV per magnetic atom above parallel spins, and isn't counted among the other states. The atoms that count as magnetic here are half of the La and half of the Ir.", "Its states at the Fermi level have no value with spin–orbit coupling, since the ground state and the further runs with it and without it don't all have the same net moment, which may or may not be the coupling's doing."]}}